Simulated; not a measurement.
{"fragment": "NH3", "formula": "H3N", "covered_by": "O*, 12 in the cell, or 8.9 a nm²", "face": "Ru(10-15)", "about": "Part of a network of reactions for the thermal atomic layer deposition of Ru on itself. The slab was cut from the crystal at rev-vdW-DF2's lattice (a = 2.711, c = 4.276 Å), and is 7.2 Å thick, with its lowest 50% of atoms held. It has narrow (0001) terraces, between steps of both close-packed sorts. In rev-vdW-DF2's tests of this slab with Cl, CO and an adatom, a finer k-mesh than the energies' moved an energy of adsorption by up to 0.01 eV (0.6%), a wider cell (where the site was the same) by 0.01 eV (0.6%), and more held layers by 0.13 eV (7.0%), where the percentages are of those energies' mean size.", "method": "Plane-wave PAW DFT in our DFT code. rev-vdW-DF2 made the structures and vibrations, from starts that learned potentials proposed, and r²SCAN+rVV10, optB88-vdW and RPBE are single points on those structures. optB88-vdW is close kin to rev-vdW-DF2, so their agreement shows little. RPBE has no dispersion, so it binds large fragments too weakly, to the slab and to each other. A star marks what is adsorbed. Energies are electronic, with no zero-point energy unless they say so. PET-MAD ran with D3 dispersion. The slab is Ru80, with its lowest 40 atoms held, in a cell of 1.35 nm² by 22.5 Å, with a dipole correction. Its k-mesh is 2×2 shifted for structures and 3×3 for energies, which are extrapolated from a Gaussian smearing of 0.2 eV. Each energy had a search for lower electronic states. rev-vdW-DF2's also tested for a magnet, and the other methods have spin only where it found one. In a bond or a structure the slab's atoms are marked (s) and the layer's (l), and z is from the slab's highest atom under the layer alone. Atoms count as bonded within 1.22 times the sum of their covalent radii plus 0.1 Å, and hollows of different stacking aren't told apart. Wavenumbers are with the slab held still, so by the reduced mass the stretch of a bond to one of its atoms is too low, by up to about half where that atom is much the lighter. The layer is held still too, so the stretch of a heavy atom's bond to one of its light atoms can be several times too low. The layer's copies are spectators, and whatever the equation names is added to them. Every structure has that same count, which stay whole on the slab but are arranged anew, and its energy is taken against the layer alone, as its own search arranged it, which needn't be the lowest way. What is added can squeeze the spectators into the rest of a small cell, which can cost more than on a wide face at this coverage. Only a metal atom that is added, bare or in a complex, may bond to spectators, and not if one of its ligands is their like. Any other bond to one counts as another species, and so as another step. Whether such a layer would form, or last at a process's temperature, isn't tested here.", "the_layer_alone_in_rev-vdW-DF2": {"copies_by_their_bonds": {"O to 3 Ru": 8, "O to 2 Ru": 4}}, "known_errors": ["Against 9 binding energies of H, O and small molecules on Ru, Rh and Ir, derived from measurements, the mean absolute error was 0.33 eV (29% of the mean size) in rev-vdW-DF2, 0.49 (43%) in r²SCAN+rVV10, 0.33 (29%) in optB88-vdW and 0.29 (25%) in RPBE. In rev-vdW-DF2, all of them were too strong. RPBE's error is mostly that of NH₃ and two alkanes, which it binds too weakly or not at all. In rev-vdW-DF2, 7 differences between them of over 0.2 eV (0.61 on average) were 25% off, and 100% had the right sign. So rev-vdW-DF2 missed our pass mark (0.2 eV and 25%, with differences under 50% off and 85% right in sign). Trends between faces are barely tested. No measured case had a halogen, a precursor or a large ligand, or was on Mo or a compound.", "That check is of clean faces. Among spectators only two values were checked, water's binding among O on Ru and CO's barrier to burning among O on Rh (with 0.44 of a layer, against the measured 0.5), and the mean absolute error was 0.18 eV (20% of the mean size) in rev-vdW-DF2, 0.33 (37%) in r²SCAN+rVV10, 0.18 (21%) in optB88-vdW and 0.27 (30%) in RPBE. These are too few for a pass.", "A lower arrangement may exist. A fragment that is no step's reactant has seldom had such a start.", "Of 161 random states and tops on covered faces, a search twice as long from another seed found one lower by over 0.1 eV for 29 (18%), by 1.12 eV at most, and only a higher one for 25. It found one for 1 of the 2 that had none.", "In 14 random cases with no spin in the narrower cells, VASP's r²SCAN+rVV10 gave the saddles' heights over their two ends within 0.008 eV of this program's on average (1.0% of their mean size), and 0.04 eV at worst."], "search": "The learned potential PET-MAD relaxed 64 starts, and then 48 changes to the lowest. Another learned potential relaxed the lowest again. DFT relaxed 4 of the proposed structures.", "reaction": "NH3(g) → NH3*", "its_energy_eV": {"covered": {"rev-vdW-DF2": -1.6, "r²SCAN+rVV10": -1.68, "optB88-vdW": -1.64, "RPBE": -0.97, "range": "0.71 eV, 48% of their mean size (0.08 eV without RPBE)", "signs": "agree"}, "clean": {"rev-vdW-DF2": -1.35, "r²SCAN+rVV10": -1.48, "optB88-vdW": -1.33, "RPBE": -0.85}}, "rise_from_the_clean_face_eV": {"rev-vdW-DF2": -0.25, "r²SCAN+rVV10": -0.19, "optB88-vdW": -0.31, "RPBE": -0.12, "range": "0.19 eV, 87% of their mean size (0.12 eV without RPBE)", "signs": "agree"}, "in_rev-vdW-DF2": {"bonded": "N to 1 Ru", "bonded_on_the_clean_face": "N to 1 Ru", "bonds_to_the_slab_Å": {"N1–Ru(s)": [2.18]}, "own_bonds_Å": {"N1–H2": 1.03, "N1–H3": 1.03, "N1–H4": 1.03}, "bader_charge_e": 0.23, "bader_charges_e": {"N1": -1.04, "H2": 0.42, "H3": 0.42, "H4": 0.43}, "work_function_eV": {"the_layer_alone": 6.38, "with_it": 6.15}, "wavenumbers_cm-1": "181 243 263 373 710 765 1261 1568 1578 3197 3326 3358", "to_the_nearest_spectators_Å": ["H4–O(l) 1.94", "H3–O(l) 2.21", "H2–O(l) 2.21"], "structure_Å": "N1 0.00 0.00 1.10; H2 0.65 -0.76 1.36; H3 0.48 0.88 1.36; H4 -0.87 -0.09 1.66; Ru(s) -0.58 -0.06 -1.00; O(l) -2.75 -0.30 1.28; O(l) 2.55 1.63 1.31; O(l) 2.83 -1.05 1.31"}, "run_times": ["a search for a fragment's layers with the learned potential PET-MAD (112 atoms): 3,385 s on 16 vCPUs (AMD EPYC).", "anneals by molecular dynamics, and relaxations with a learned potential, and not DFT (92 atoms): 122 s on one shared H100.", "relaxations with a learned potential, and not DFT, 2 runs (92 to 96 atoms): 1 to 2 s each on one shared H100.", "rev-vdW-DF2 relaxation of a slab in our DFT code, 9 runs (92 to 96 atoms): 61 to 318 s each on 16 vCPUs (AMD EPYC, Intel Xeon).", "rev-vdW-DF2 single point on a slab in our DFT code, with a search for lower electronic states, 3 runs (92 to 96 atoms): 49 to 790 s each on 16 vCPUs (AMD EPYC, Intel Xeon).", "a search for a fragment's poses with the learned potential PET-MAD (84 atoms): 68 s on 16 vCPUs (AMD EPYC).", "a search for a fragment's poses among spectators with the learned potential PET-MAD (96 atoms): 453 s on 16 vCPUs (Intel Xeon).", "r²SCAN+rVV10 single point on a slab in our DFT code, with a search for lower electronic states, 2 runs (92 to 96 atoms): 301 to 427 s each on 16 vCPUs (AMD EPYC, Intel Xeon).", "optB88-vdW single point on a slab in our DFT code, with a search for lower electronic states, 2 runs (92 to 96 atoms): 114 to 162 s each on 16 vCPUs (AMD EPYC, Intel Xeon).", "RPBE single point on a slab in our DFT code, with a search for lower electronic states, 2 runs (92 to 96 atoms): 62 to 83 s each on 16 vCPUs (AMD EPYC).", "rev-vdW-DF2 force constants of an adsorbate by finite differences in our DFT code (96 atoms): 1,057 s on 16 vCPUs (Intel Xeon)."]}